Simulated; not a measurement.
{"formula": "Bi2O2Te", "space_group": "I4/mmm", "property": "lattice thermal conductivity", "of": {"temperature_K": 300}, "method": {"name": "the phonons' Boltzmann equation with three-phonon, four-phonon and isotope scattering, and wave-like tunnelling between branches, on forces from r²SCAN", "program": "The DFT code, phono3py 4.13 and FourPhonon 1.3, with our own scripts for the force constants", "known_error": "In our tests near 300 K, some in PBEsol, crystals that were too anharmonic for this method or had imaginary modes came out at 0.3 to 4 times the measured value."}, "notes": ["The crystal is taken as perfectly ordered, and any mixing of its elements on one kind of site, as in a solid solution, would usually lower the conductivity, and greatly if their masses differ widely.", "Wavevectors q are in the reciprocal axes of the conventional cell.", "The vibrations are calculated without spin–orbit coupling, which can shift them with such heavy atoms.", "The remaining notes are on the crystal's structure and ground state.", "Without spin–orbit coupling, the gap in r²SCAN of a compound of Pb, Bi or Po can be far wider than the real one, as it is in PbTe and Bi₂Te₃.", "With spin–orbit coupling a gap in r²SCAN is usually too narrow, so it needn't be nearer the real one than the gap without."], "caution": "Some of these results are doubtful; see the notes after them.", "structure": {"cell": {"a": 3.989, "c": 12.79}, "sites": [["Bi", "4e", 0, 0, 0.3458], ["O", "4d", 0, 0.5, 0.25], ["Te", "2a", 0, 0, 0]], "relaxed_in": "r²SCAN", "starting_structure": "a calculated one from the Materials Project"}, "values": {"conductivity_W_per_m_K": null}, "ground_state": {"method": "r²SCAN", "program": "dft", "energy_above_hull_meV_per_atom": 0, "magnetic_order": "none"}, "notes_on_the_results": {"notes": ["The conductivity isn't settled, since at 300 K the calculated widths of its phonons are on average 12.1% of their frequencies, and we trust this perturbation theory only up to 8%. The fitted force constants give no imaginary phonon.", "The solution itself came to 0.98 W/(m K), as a mean over directions. That and the figures below may be far off, and count as no values. In our tests, crystals that were too anharmonic mostly came out at 0.4 to 0.9 times their measured conductivities, but CuI at 4 times. The force constants were fitted to the forces in 102 randomly displaced supercells, without the long-range forces of Born charges, for which the crystal's gap in r²SCAN is too narrow.", "By direction, the solution came to 1.22 W/(m K) in the plane of a and b, and 0.50 along c.", "The heat capacity is 1.86 MJ/(m³ K). In displacements as large as classical thermal motion's, the cubic forces are 18% of the harmonic ones. The strongest bonds set that figure, which says little of a loosely held atom. Over all the modes, most of which carry little heat, the phonons' widths are on average 12.1% of their frequencies. Four-phonon collisions make 28% of the scattering of those that carry the heat.", "Half of the heat is carried by phonons below 67 cm⁻¹, and nine tenths below 304, in a spectrum that reaches 466 and whose widest gap runs from 153 to 211. Half is carried by free paths of over 1.2 nm, in modes that hold 17% of the heat capacity. Half is carried by phonons that are faster than 1.7 km/s, and half by those that live longer than 0.89 ps. These medians follow whichever modes still carry the heat, so more scattering can raise them. Those figures are of the mean over directions. In the worst one, half of the heat is carried by modes that hold 1.8% of the heat capacity, and the carriers' median speed that way is 1.2 km/s and their median lifetime 1.3 ps. In the best, those are 9.4%, 1.4 km/s and 0.83 ps.", "By frequency, in steps of 50 cm⁻¹ from zero, the shares of the heat are 33, 37, 8, 0, 5, 7, 6 and 3%, with 2% above 400. By branch, counted from the lowest at each wavevector, the first 6 carry 14, 13, 12, 8, 8 and 8%, and the other 9 together 38%.", "These are the 8 modes with the largest shares of the heat on this mesh of 2,890 wavevectors, each with its number of equivalent wavevectors, its frequency, speed and lifetime, and their joint share: branch 3 at q = (1/17, 0, 0), ×4, 19 cm⁻¹, 3.8 km/s, 9.2 ps, 1.9%; branch 2 at q = (1/17, 0, 0), ×4, 11 cm⁻¹, 2.2 km/s, 19 ps, 1.3%; branch 1 at q = (1/17, 0, 1/5), ×8, 13 cm⁻¹, 1.9 km/s, 15 ps, 1.3%; branch 1 at q = (1/17, 1/17, 1/5), ×8, 15 cm⁻¹, 2.0 km/s, 8.8 ps, 0.8%; branch 3 at q = (1/17, 0, 1/5), ×8, 22 cm⁻¹, 3.0 km/s, 3.3 ps, 0.7%; branch 2 at q = (1/17, 0, 1/5), ×8, 14 cm⁻¹, 1.9 km/s, 8.1 ps, 0.7%; branch 3 at q = (0, 0, 1/5), ×2, 16 cm⁻¹, 3.1 km/s, 9.0 ps, 0.7%; branch 3 at q = (1/17, 1/17, 0), ×4, 27 cm⁻¹, 3.8 km/s, 3.6 ps, 0.6%. The modes nearest Γ also stand for the longer waves that the mesh misses, so their shares, and those of the lowest frequencies, depend on the mesh. The four-phonon rates are sampled at random, so the lifetime and share of a mode that is scattered mostly that way can be far off.", "It would be 44% higher without four-phonon scattering, the same with one isotope of each element, and 4% lower by relaxation times, which treat every collision as resisting the flow. Tunnelling between modes gives 23% of it, or 0.22 W/(m K), which is left out of the shares of the heat above. Tunnelling isn't calculated again for any figure in grains, with one isotope or without four-phonon scattering. Our own correction for the longest sound waves, which phono3py's mesh samples poorly, gives 3% of the conductivity. In grains of 100 nm, whose walls scatter every phonon, it is 0.95 W/(m K), or 97% as much.", "At 300 K its phonons are strongly damped. Heat then also shifts their frequencies, which is left out, and can change the value by a third or more.", "A separate calculation of its harmonic spectrum, by frozen waves, found no imaginary mode at its own wavevectors."]}, "run_times": {"this_property": ["Drawing of randomly displaced supercells: 1 s on 4 vCPUs (AMD EPYC).", "r²SCAN single point, 34 runs: from 19 s (20 atoms, 32 k-points) to 38 s (20 atoms, 36 k-points) on 4 vCPUs, summing to 14 min.", "r²SCAN single point, 72 runs: from 8 s (20 atoms, 48 k-points) to 46 s (30 atoms, 36 k-points) on 16 vCPUs, summing to 22 min.", "phono3py and FourPhonon, phonon Boltzmann transport with three-phonon scattering and randomly sampled four-phonon processes, after a fit of force constants to given forces (5 atoms, 2,890 three-phonon q-points): 2.4 min on 16 vCPUs (Intel Xeon).", "Together these used 7.4 vCPU-hours."]}}